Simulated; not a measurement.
{"formula": "Ba2TbNbO6", "space_group": "I4/m", "property": "the electronic and static permittivities, Born charges and optical vibrations at Γ", "method": {"name": "a repeat of the dielectric response, starting from the crystal as relaxed in r²SCAN", "program": "VASP 6.6.1", "run_in": "r²SCAN", "the_first_calculation_was_run_in": "r²SCAN", "as_run": ["VASP calculated the response to a field from finite fields, and the vibrations at Γ from displacements in r²SCAN, for the crystal as our DFT code relaxed it."], "by_quantity": ["birefringence: r²SCAN, of the electrons alone, at long wavelengths; in size", "refractive index: r²SCAN, of the electrons alone, at long wavelengths"], "the_first_calculation_in_general": "Perturbation theory gives the electronic permittivity and, except in most magnets, the Born charges. Where it can't take the ground state's functional, another stands in. Harmonic vibrations give the ions' part. Against measurements, r²SCAN's electronic permittivity was typically 5% off (HSE06's 2%), at worst 31% high or 66% low, and the top frequency 3%. Across 120 crystals, r²SCAN's static permittivity was typically 4% off below 20, and 21% above. Our DFT code gives the electrons' response and force constants. A repeat uses VASP. Our own scripts take slopes where runs give only forces or Berry phases, impose symmetry and sum rules, find the modes, and apply Gonze and Lee's formulas.", "caveats": ["VASP's response to a field is on a fixed k-mesh, and unlike our DFT code's has no test of its own error.", "Our PAW files hold the 4f electrons of Tb in the core, as those of a trivalent ion, so its 4f moments and levels are left out unless a method treats that shell by name."]}, "notes": ["VASP calculated the response to a field from finite fields, and the vibrations at Γ from displacements in r²SCAN, for the crystal as our DFT code relaxed it.", "VASP's response to a field is on a fixed k-mesh, and unlike our DFT code's has no test of its own error. We set its finite fields up to 2.5 times as strong as those from which VASP warns of tunnelling.", "The f projector that our DFT code uses for Tb was set by agreement with VASP, so the two codes aren't wholly independent here."], "values": {"electronic_permittivity": 4.45, "static_permittivity": 44.3, "refractive_index": 2.11, "birefringence": 0.009, "lowest_optical_vibration_at_Γ_in_cm⁻¹": 25, "highest_vibration_at_Γ_without_the_longitudinal_shift_in_cm⁻¹": 795, "highest_vibration_at_Γ_with_the_longitudinal_shift_in_cm⁻¹": 795}, "structure": {"cell": {"a": 5.975, "c": 8.518}, "sites": [["Ba", "4d", 0, 0.5, 0.25], ["Tb", "2a", 0, 0, 0], ["Nb", "2b", 0, 0, 0.5], ["O", "4e", 0, 0, 0.2651], ["O", "8h", 0.2343, 0.2967, 0]], "relaxed_in": "r²SCAN", "starting_structure": "a measured one from the Crystallography Open Database"}, "notes_on_the_results": {"notes": ["Electronic permittivity ε∞, with the ions held: 4.44 in the plane of a and b and 4.48 along c, with a mean of 4.45. Well below the gap and above the vibrations, the mean gives a refractive index of 2.110, and the birefringence is 0.009, with the higher index for a field along c.", "Born charges in e, as means over directions: Ba +2.71, Tb +4.86, Nb +6.81, O1 −2.84 (principal values −4.70, −1.91 and −1.91), O2 −2.85 (principal values −4.67, −1.97 and −1.92).", "Static permittivity, with the ions free and the cell held: 46.1 in the plane of a and b and 40.8 along c, with a mean of 44.3. Of the 39.9 that the ions add to the mean, 13.2 comes from the vibration at 102 cm⁻¹ (kinetic energy 51% Ba and 32% O), 10.3 from that at 159 cm⁻¹ (52% Tb and 43% O) and 6.39 from that at 165 cm⁻¹ (51% Tb and 48% O). The polar vibrations' mean frequency, weighted by what each adds and taken over inverse squares, is 132 cm⁻¹.", "Optical vibrations at Γ, without the longitudinal shift, run from 25 to 795 cm⁻¹, and number 27. The lowest one's kinetic energy is 96% O, and the highest one's 100% O. With the field that a long polar wave brings, the polar vibrations reach 688 cm⁻¹ at most, so the highest frequency is still the 795 of one that isn't polar."]}, "run_times": {"this_calculation": ["VASP, r²SCAN finite-field permittivity and Born charges with their ground state (10 atoms, 4×4×4 k-mesh): 37 min on 16 vCPUs (AMD EPYC).", "VASP, r²SCAN forces in one displaced cell for Γ phonons, 13 runs (10 atoms, 4×4×4 k-mesh): 47 s to 1.8 min each on 16 vCPUs, summing to 17 min.", "Together these used 14 vCPU-hours."]}}